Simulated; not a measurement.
{"formula": "W17O47", "space_group": "P2/m", "property": "magnetic moments under pressure", "method": {"name": "r²SCAN+U (U = 3 eV on W), from cells of slightly less and more volume with the shape and atoms relaxed, at 0 K", "program": "dft", "known_error": "In our tests of r²SCAN on three strongly magnetic metals, the net moment's fall with pressure was within 12% of the measured one in two of them, but three times too small in YFe₂, and in 29 crystals whose d ln m/d ln V was 1 or more, another meta-GGA found no magnetic order in half, and typically differed by a factor of two in the rest."}, "notes": ["The values leave out spin–orbit coupling.", "The remaining notes are on the crystal's structure and ground state.", "The magnetic orders were compared without spin–orbit coupling, which is strong on W, and can change which is lowest.", "r²SCAN+U can choose the wrong magnetic order, or give one to a crystal that really has none.", "A U can give moments to a compound with one d electron that really has none, as it does the metal SrVO₃, and VO₂, whose ions really pair."], "caution": "Some of these results are doubtful; see the notes after them.", "values": {"log_moment_slope_with_log_volume": -0.04, "hydrostatic_bulk_modulus_GPa": 174}, "structure": {"cell": {"a": 12.416, "b": 3.788, "c": 18.913, "beta": 102.77}, "sites": [["W", "1a", 0, 0, 0], ["W", "2m", 0.0027, 0, 0.1945], ["W", "2m", 0.078, 0, 0.6239], ["W", "2m", 0.2179, 0, 0.4651], ["W", "2m", 0.2592, 0, 0.7844], ["W", "2m", 0.281, 0, 0.9598], ["W", "2m", 0.3061, 0, 0.2881], ["W", "2m", 0.3901, 0, 0.6493], ["W", "2m", 0.4702, 0, 0.1438], ["O", "1b", 0, 0.5, 0], ["O", "2m", 0.0329, 0, 0.106], ["O", "2m", 0.072, 0, 0.4005], ["O", "2m", 0.0933, 0, 0.7329], ["O", "2m", 0.1196, 0, 0.5395], ["O", "2m", 0.1406, 0, 0.2486], ["O", "2m", 0.1611, 0, 0.9984], ["O", "2m", 0.1735, 0, 0.86], ["O", "2m", 0.2427, 0, 0.6753], ["O", "2m", 0.28, 0, 0.388], ["O", "2m", 0.3383, 0, 0.5494], ["O", "2m", 0.3621, 0, 0.1931], ["O", "2m", 0.3729, 0, 0.8818], ["O", "2m", 0.3941, 0, 0.0455], ["O", "2m", 0.4114, 0, 0.7625], ["O", "2m", 0.4627, 0, 0.337], ["O", "2n", 0.0103, 0.5, 0.8044], ["O", "2n", 0.0812, 0.5, 0.6308], ["O", "2n", 0.2147, 0.5, 0.4701], ["O", "2n", 0.2596, 0.5, 0.783], ["O", "2n", 0.2876, 0.5, 0.9563], ["O", "2n", 0.304, 0.5, 0.2854], ["O", "2n", 0.3839, 0.5, 0.6515], ["O", "2n", 0.4792, 0.5, 0.142]], "relaxed_in": "r²SCAN+U (U = 3 eV on W)", "starting_structure": "a calculated one from the Materials Project"}, "ground_state": {"method": "r²SCAN+U", "program": "dft", "energy_above_hull_meV_per_atom": 0, "magnetic_order": "ferrimagnetic", "kind_of_order_is_decided_in_this_method": false}, "notes_on_the_results": {"notes": ["Those differ slightly, which adds to the error of any difference between the runs, and can by itself fail a check.", "With 2% less and more volume (steps of 0.02 in ln V), and the shape and atoms relaxed, in the same magnetic order, the pressure changes by +3.59 and −3.37 GPa, which is a bulk modulus of 174 GPa. Each 1% of volume changes a by 0.47%, b by 0.21% and c by 0.34%, and the angles too.", "The integral of the spin density's size, which is 0.14 μB per atom, changes by +0.17% when squeezed and by +0.02% when stretched, so d ln m/d ln V is −0.04. The net moment changes by +0.101 and −0.032 μB per formula unit.", "The remaining notes are on the crystal's structure and ground state.", "The magnetic order is undecided, since the lowest states are too close to rank with confidence.", "The ground state's Fermi level lies about 1.3 eV above a gap of about 1.1 eV, with 8 electrons between them for every 64 atoms.", "The crystal comes out as a metal with its U, which suits insulators: a U favours moments, and an order of charges or orbitals that would open a gap can be missed."]}, "run_times": {"this_property": ["r²SCAN+U relaxation in a fixed cell (64 atoms, 108 k-points, spin-polarised, 4 steps): 8.5 min on 16 vCPUs (AMD EPYC).", "r²SCAN+U relaxation in a fixed cell, 6 runs (64 atoms, 108 k-points, spin-polarised): from 82 min (5 steps) to 4.1 h (11 steps) on 16 vCPUs (AMD EPYC), summing to 16 h.", "Together these used 262 vCPU-hours."]}}